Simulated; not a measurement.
{"formula": "MgTiZn6", "space_group": "P4/mmm", "property": "electric field gradients and quadrupole couplings", "method": {"name": "r²SCAN", "program": "dft", "known_error": "In our tests on 74 crystals, 83 quadrupole couplings of various elements lay typically 10% from the measured ones, and within 25% four times in five, though small ones can be far off."}, "notes": ["The gradients are for atoms at rest. Vzz is the tensor's principal value of largest size. A coupling is the size of eQVzz/h, for the isotope's tabulated quadrupole moment Q (Stone, IAEA, INDC(NDS)-0833, 2021). A site's number counts its element's sites in the structure's order."], "caution": "Some of these results are doubtful; see the notes after them.", "values": {"sites": {"Mg": {"Vzz_1e21_V_per_m2": -0.14, "asymmetry": 0.0, "isotope": "25Mg", "quadrupole_coupling_size_MHz": 0.69, "highest_NQR_line_MHz": 0.207}, "Ti": {"Vzz_1e21_V_per_m2": -0.17, "asymmetry": 0.0, "isotope": "49Ti", "quadrupole_coupling_size_MHz": 1.02, "highest_NQR_line_MHz": 0.219}, "Zn1": {"Vzz_1e21_V_per_m2": 1.61, "asymmetry": 0.0, "Vzz_axis": "along c", "isotope": "67Zn", "quadrupole_coupling_size_MHz": 4.75, "highest_NQR_line_MHz": 1.43}, "Zn2": {"Vzz_1e21_V_per_m2": 5.41, "asymmetry": 0.0, "Vzz_axis": "along c", "isotope": "67Zn", "quadrupole_coupling_size_MHz": 16.0, "highest_NQR_line_MHz": 4.79}, "Zn3": {"Vzz_1e21_V_per_m2": -1.99, "asymmetry": 0.25, "Vzz_axis": "at right angles to c", "isotope": "67Zn", "quadrupole_coupling_size_MHz": 5.87, "highest_NQR_line_MHz": 1.74}}}, "structure": {"cell": {"a": 4.032, "c": 7.44}, "sites": [["Mg", "1a", 0, 0, 0], ["Ti", "1b", 0, 0, 0.5], ["Zn", "1c", 0.5, 0.5, 0], ["Zn", "1d", 0.5, 0.5, 0.5], ["Zn", "4i", 0, 0.5, 0.2573]], "relaxed_in": "r²SCAN", "starting_structure": "a calculated one from the Alexandria database"}, "ground_state": {"method": "r²SCAN", "program": "dft", "energy_above_hull_meV_per_atom": 71, "magnetic_order": "none"}, "notes_on_the_results": {"notes": ["At Mg and Ti, a coarser mesh of k-points may change the gradient by up to a quarter, or by 0.04 × 10²¹ V/m² where it is small."]}, "run_times": {"this_property": ["r²SCAN single point with electric field gradients (8 atoms, 3,200 k-points): 14 s on 16 vCPUs (AMD EPYC).", "r²SCAN single point with electric field gradients (8 atoms, 1,452 k-points): 28 s on 4 vCPUs (AMD EPYC).", "Together these used 5.6 vCPU-minutes."]}}